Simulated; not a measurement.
{"formula": "Cu2ZnGeS4", "space_group": "I-42m", "property": "point defect", "of": {"defect": "Zn vacancy"}, "method": {"name": "HSE06 supercell at one k-point, with the atoms held where r²SCAN left them after a search in PBEsol, and corrected for its size", "program": "VASP 6.6.1, with our DFT code for the band gap and the permittivities, and pydefect 0.10.1 for the correction", "known_error": "This sort of defect wasn't checked systematically, but donors' levels deeper than 0.1 eV were 0.3 eV from measured ones on average, and anion vacancies' 0.5 eV."}, "notes": ["Charges from +2 to −2 were calculated, in a supercell of 48 atoms whose images lie 9.9 Å apart. There, at one mean-value k-point, away from Γ, VASP relaxed 18 defect structures with PBEsol, and then, with r²SCAN, the best at each charge that the defect held. A relaxation stops, often at its first step in the second functional, once it is predicted to gain under 4 meV more in the first or 8 meV in the second, and that gain is counted. One that runs out of steps may have up to 50 meV left. The size correction (after Kumagai and Oba) uses a static permittivity of 10.0 to 10.7 by axis.", "At a charge of 0 or above, the vacancy's holes can bond the anions around it in many ways. So further starting structures brought those anions together, or moved one towards the empty site. The most promising new structures, if any, were also relaxed in r²SCAN, and count where it finds them clearly lower. A still lower one isn't ruled out.", "The remaining notes are on the crystal's structure and ground state.", "r²SCAN puts Cu's and Ag's filled d levels too high, so such a compound's gap is typically 0.6 to 1.1 eV too narrow, and can close."], "caution": "Some of these results are doubtful; see the notes after them.", "structure": {"cell": {"a": 5.28, "c": 10.627}, "sites": [["Cu", "4d", 0, 0.5, 0.25], ["Zn", "2a", 0, 0, 0], ["Ge", "2b", 0, 0, 0.5], ["S", "8i", 0.2422, 0.2422, 0.3731]], "relaxed_in": "r²SCAN", "starting_structure": "a calculated one from the Materials Project"}, "values": {"host_band_gap_eV": 1.64, "further_charges_may_be_stable": true}, "ground_state": {"method": "r²SCAN", "program": "our DFT code", "energy_above_hull_meV_per_atom": 0, "magnetic_order": "none"}, "notes_on_the_results": {"notes": ["VASP then ran HSE06 on three of the defect's structures and on the perfect cell, with the atoms held. Those are the states that were stable in r²SCAN or might become so, and the hybrid hasn't tested any other charge. The valence-band top is the perfect cell's highest level, moved by r²SCAN's step from its k-point to the true top, and the gap of 1.6 eV is HSE06's by our DFT code.", "A carrier that is widely spread in r²SCAN isn't shown to be localised in the hybrid. In so small a cell its exchange with itself and the size correction then make its level too deep, so that isn't settled. In our tests such acceptors came out 0.15 to 0.35 eV deeper than measured.", "As the Fermi level rises through the gap, the defect's charge goes from 0 to −1, then −2. (0/−1) isn't settled: at a charge of 0, a further hole may well be held like the one before it, but this method can't show by how much. (−1/−2) isn't settled, and came out 0.55 eV above the valence-band top and 1.09 eV below the conduction-band bottom. It isn't known whether the defect can turn positive.", "Counting from the valence-band top, the study from r²SCAN's energies, in the same gap, has (0/−1) not settled; (−1/−2) at 0.28 eV.", "At a charge of −2, its 4 nearest S (at first 2.35 Å away) move about 0.05 Å inwards. At a charge of −1, with one unpaired electron and 68% of the atoms' spin on four Cu and three S, its 4 nearest S (at first 2.35 Å away) move about 0.05 Å inwards.", "These further numbers aren't settled. By HSE06's own states, at 0, −1 and −2, (0/−1) lies 0.00 eV inside the valence band. The energy of a hole in a wide orbital depends on the cell. At its one k-point, the perfect crystal's highest filled level lies 0.30 eV below the valence-band top, and the hole gains up to 0.15 eV by exchange with itself.", "The study in r²SCAN has these doubts, which the hybrid hasn't tested. With the Fermi level at the conduction-band bottom, Cu on Zn's site and a distant vacancy of Cu together cost 0.7 eV less, so there this vacancy may turn into such a pair.", "Another form of this crystal is 5 meV per atom lower, so this one may be unstable to a distortion that this supercell can't hold."]}, "run_times": {"this_property": ["Our DFT code, r²SCAN single point (8 atoms, 75 k-points): 12 s on 4 vCPUs (AMD EPYC 7R43).", "Our DFT code, HSE06 single point with band energies (8 atoms, 5×5×5 k-mesh, bands at 1 k-point): 40 s on 16 vCPUs (AMD EPYC).", "Our DFT code, r²SCAN single point with band energies (8 atoms, 147 k-points, bands at 4 k-points): 8 s on 4 vCPUs (AMD EPYC).", "Our DFT code, r²SCAN DFPT Γ-point phonons, permittivity and Born charges with their ground state (8 atoms, 245 k-points, further k-points of its own for the field's response): 3.8 min on 4 vCPUs (Intel Xeon Platinum 8259CL).", "pydefect, finite-size charge corrections, 22 runs: 2 s each on 4 vCPUs (Intel Xeon), summing to 44 s.", "Its runs, timed or not, include those on the perfect crystal, and the semilocal search for the defect's structures."]}}